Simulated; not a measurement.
{"formula": "Ba2MgBiSb", "space_group": "Cmc2_1", "property": "Pockels effect", "method": {"name": "r²SCAN perturbation theory for χ⁽²⁾, the Raman tensors and the Born charges, and r²SCAN+rVV10 finite displacements for the vibrations at Γ, in a clamped cell at 0 K and at low optical frequency", "program": "The DFT code, with our own scripts for combining those by Veithen, Gonze and Ghosez's formula", "known_error": "In our tests on three crystals whose gaps in r²SCAN are under 1.5 eV, CdSe's r was 0.9 times the measured one, GaAs's 1.4 times, and CuCl's had the wrong sign."}, "notes": ["r is in Voigt's notation, with x, y and z along a, b and c. Symmetry gives the entries that aren't listed, and all change sign in the inverted crystal.", "Each largest value is over all polarisations of the light and directions of the field. The field's sense, which isn't given, is the one that makes r positive, and its parts' signs follow that.", "A field E changes the refractive index n by −n³rE/2.", "If spin–orbit coupling, which this response leaves out, makes the real gap narrower than r²SCAN's is without it, the electrons' response is probably larger, and if it closes or inverts the gap these values don't hold.", "The tests that give the known error had no compound of Bi.", "The remaining notes are on the crystal's structure and ground state.", "The ground state's two gaps alone don't show whether spin–orbit coupling has inverted the bands.", "Without spin–orbit coupling, the gap in r²SCAN+rVV10 of a compound of Pb, Bi or Po can be far wider than the real one, as it is in PbTe and Bi₂Te₃.", "With spin–orbit coupling a gap in r²SCAN+rVV10 is usually too narrow, unless the bands are inverted, so it needn't be nearer the real one than the gap without."], "values": {"largest_r_pm_per_V": 2.21, "largest_n3r_pm_per_V": 60.4, "largest_n3r_over_the_permittivity_along_the_field_pm_per_V": 3.96, "of_the_largest_r": {"light_polarised": "along b", "field": "along c", "electrons_part_pm_per_V": 0.79, "ions_part_pm_per_V": 1.42, "clamped_permittivity_along_the_field": 15.3, "vibrations_that_give_most": [{"frequency_cm-1": 87, "part_pm_per_V": 0.94, "kinetic_energy": "50% on Ba, 32% on Bi and 17% on Sb"}, {"frequency_cm-1": 106, "part_pm_per_V": -0.71, "kinetic_energy": "49% on Ba and 45% on Sb"}, {"frequency_cm-1": 149, "part_pm_per_V": 0.45, "kinetic_energy": "84% on Mg and 14% on Sb"}]}, "r_pm_per_V": {"r23": 2.21, "r42": 1.64, "r33": -1.09, "r13": 0.75, "r51": 0.18}, "electrons_parts_pm_per_V": {"r23": 0.79, "r42": 0.77, "r33": 0.42, "r13": 0.03, "r51": 0.03}, "ions_parts_pm_per_V": {"r23": 1.42, "r42": 0.87, "r33": -1.5, "r13": 0.72, "r51": 0.15}, "refractive_indices_for_light_polarised": {"along a": 3.116, "along b": 3.013, "along c": 3.051}}, "structure": {"cell": {"a": 4.957, "b": 18.597, "c": 8.423}, "sites": [["Ba", "4a", 0, 0.033, 0], ["Ba", "4a", 0, 0.2022, 0.3171], ["Mg", "4a", 0, 0.4085, 0.145], ["Bi", "4a", 0, 0.1693, 0.7258], ["Sb", "4a", 0, 0.44, 0.7946]], "relaxed_in": "r²SCAN+rVV10", "starting_structure": "a calculated one from the Open Quantum Materials Database"}, "ground_state": {"method": "r²SCAN+rVV10", "program": "dft", "energy_above_hull_meV_per_atom": 5, "magnetic_order": "none"}, "notes_on_the_results": {"notes": ["The electrons' response keeps r²SCAN's own gap, which is about 1.0 eV on its k-mesh, though a mesh can miss the band edges. The cell is clamped, as above its acoustic resonances, so the part that a piezoelectric strain adds is left out.", "The product n³r is largest for about the same light and field as r.", "The ratio of n³r to the clamped permittivity along the field is largest for about the same light and field as r."]}, "run_times": {"this_property": ["r²SCAN DFPT Raman tensors and χ⁽²⁾ with their ground state (10 atoms, 75 k-points, 600-point k-mesh for the density and further k-points of its own for the field's response): 15 min on 16 vCPUs (Intel Xeon).", "r²SCAN+rVV10 finite-difference Γ-point phonons with their ground state (10 atoms, 60 k-points): 86 s on 16 vCPUs (AMD EPYC).", "r²SCAN DFPT permittivity and Born charges with their ground state (10 atoms, 60 k-points, 225-point k-mesh for the density and further k-points of its own for the field's response): 76 s on 16 vCPUs (AMD EPYC).", "Together these used 4.8 vCPU-hours."]}}